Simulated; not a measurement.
{"formula": "BiScSe3", "space_group": "R3m", "property": "phonon spectrum", "method": {"name": "harmonic phonons by finite displacements in r²SCAN+rVV10", "program": "The DFT code for the forces and phonopy 4.13 for the dynamical matrices, with our own scripts for the force constants, their interpolation and the sums", "known_error": "In our tests of r²SCAN on insulators without moments, the highest optical frequency at Γ, without any longitudinal shift, was typically 1.3% from the measured one (91 crystals) and the entropy at 298 K 1.2% (62), with nine in ten within about 6 and 4%, but one soft polar mode was 30% too low. Those tests had phonopy's usual interpolation, and not this one, which hasn't been tested against measurement. It's least sure for the softest sound waves, which it can make too stiff or too soft, and so for the displacements, above all in layers, chains or molecules."}, "notes": ["The force constants are from frozen waves at 4 distinct wavevectors, on a superlattice that is at least 7 Å across.", "The LO–TO splitting is from Born charges and ε∞ found by perturbation theory with r²SCAN.", "The optical frequencies at Γ are without the shift of the longitudinal modes.", "The sums over the modes are given whether or not the crystal survives to each temperature, and leave out anharmonicity and thermal expansion.", "An instability between the calculated wavevectors could be missed, as could a weak one to a uniform strain.", "The Debye temperature is that of a Debye spectrum with the same mean frequency, and can lie far from the usual one, which rests on the sound waves.", "Wavevectors q are in the reciprocal axes of the conventional cell.", "The vibrations are calculated without spin–orbit coupling, which can shift them with such heavy atoms.", "The remaining notes are on the crystal's structure and ground state.", "Without spin–orbit coupling, the gap in r²SCAN+rVV10 of a compound of Pb, Bi or Po can be far wider than the real one, as it is in PbTe and Bi₂Te₃.", "With spin–orbit coupling a gap in r²SCAN+rVV10 is usually too narrow, so it needn't be nearer the real one than the gap without."], "caution": "Some of these results are doubtful; see the notes after them.", "structure": {"cell": {"a": 3.987, "c": 28.801}, "sites": [["Sc", "3a", 0, 0, 0], ["Bi", "3a", 0, 0, 0.2025], ["Se", "3a", 0, 0, 0.3784], ["Se", "3a", 0, 0, 0.6088], ["Se", "3a", 0, 0, 0.8137]], "relaxed_in": "r²SCAN+rVV10", "starting_structure": "a guess, made by putting other elements into a structure that a learned potential had relaxed, and scaling its cell"}, "values": {"has_imaginary_modes": false, "highest_frequency_cm-1": 279, "optical_frequencies_at_gamma_cm-1": [49, 49, 88, 108, 108, 143, 143, 166, 201, 202, 202, 265], "highest_longitudinal_frequency_at_gamma_cm-1": 279, "frequencies_at_zone_boundary_cm-1": {"q = (0, 0, 3/2)": [17, 17, 35, 50, 50, 86, 106, 106, 144, 144, 170, 202, 202, 202, 279], "q = (1/2, 0, 1/2)": [48, 53, 80, 94, 99, 106, 114, 139, 139, 145, 163, 179, 194, 205, 268], "q = (0, 1/2, 1)": [49, 53, 80, 94, 100, 105, 114, 136, 140, 145, 163, 179, 194, 205, 270]}, "dispersion_cm-1": {"(ζ, 0, 0)": {"ζ = 0": [0, 0, 0, 49, 55, 88, 108, 128, 143, 152, 166, 201, 202, 257, 265], "ζ = 3/8*": [45, 52, 82, 91, 95, 108, 117, 136, 137, 150, 162, 182, 195, 210, 268], "ζ = 3/4*": [39, 46, 74, 78, 88, 104, 110, 135, 137, 157, 161, 188, 198, 229, 265], "ζ = 9/8*": [31, 34, 49, 58, 72, 84, 108, 132, 140, 153, 164, 196, 201, 242, 261], "ζ = 3/2": [49, 53, 80, 94, 100, 105, 114, 136, 140, 145, 163, 179, 194, 205, 270]}, "(ζ, ζ, 0)": {"ζ = 0": [0, 0, 0, 49, 55, 88, 108, 128, 143, 152, 166, 201, 202, 257, 265], "ζ = 1/6*": [39, 54, 75, 90, 92, 105, 114, 133, 135, 154, 161, 185, 199, 230, 260], "ζ = 1/4*": [44, 62, 83, 92, 102, 117, 124, 130, 138, 149, 156, 174, 202, 219, 250], "ζ = 1/3*": [46, 61, 90, 94, 95, 124, 130, 137, 141, 147, 147, 169, 203, 225, 236], "ζ = 1/2": [49, 53, 80, 94, 100, 105, 114, 136, 140, 145, 163, 179, 194, 205, 270]}, "(0, 0, ζ)": {"ζ = 0": [0, 0, 0, 49, 49, 95, 108, 108, 143, 143, 168, 202, 202, 202, 279], "ζ = 3/8*": [7, 7, 12, 49, 49, 94, 108, 108, 143, 143, 169, 202, 202, 202, 279], "ζ = 3/4*": [13, 13, 23, 50, 50, 91, 107, 107, 144, 144, 169, 202, 202, 202, 279], "ζ = 9/8*": [16, 16, 32, 50, 50, 88, 106, 106, 144, 144, 170, 202, 202, 202, 279], "ζ = 3/2": [17, 17, 35, 50, 50, 86, 106, 106, 144, 144, 170, 202, 202, 202, 279]}}, "density_of_states": {"bin_width_cm-1": 20, "percent_of_modes": [0, 3, 10, 6, 15, 11, 14, 10, 8, 7, 7, 2, 4, 4]}, "mean_frequency_cm-1": 134, "mean_frequency_by_element_cm-1": {"Bi": 81, "Sc": 194, "Se": 133}, "debye_temperature_of_the_mean_frequency_K": 258, "widest_gap_cm-1": 0, "zero_point_energy_meV_per_atom": 25.0, "vibrational_free_energy_meV_per_atom": {"50 K": 24, "100 K": 19, "200 K": -6, "298 K": -41, "600 K": -194, "1000 K": -456}, "vibrational_entropy_J_per_K_mol_atoms": {"50 K": 5.7, "100 K": 15.5, "200 K": 29.9, "298 K": 39.3, "600 K": 56.3, "1000 K": 69.0}, "isochoric_heat_capacity_J_per_K_mol_atoms": {"50 K": 9.9, "100 K": 18.1, "200 K": 22.8, "298 K": 23.9, "600 K": 24.7, "1000 K": 24.8}, "isochoric_specific_heat_at_298_K_J_per_g_K": 0.244, "mean_on_site_force_constant_N_per_m": {"Bi": 107, "Sc": 110, "Se": 91}, "rms_displacement_along_one_axis_at_298_K_Å": {"Bi": 0.106, "Sc": 0.095, "Se": 0.097}, "rms_displacement_along_one_axis_at_0_K_Å": {"Bi": 0.036, "Sc": 0.048, "Se": 0.043}, "rms_displacement_by_axis_at_298_K_Å": {"Bi": {"c": 0.127, "perpendicular to c": 0.094}, "Sc": {"c": 0.102, "perpendicular to c": 0.091}, "Se": {"c": 0.104, "perpendicular to c": 0.094}}}, "ground_state": {"method": "r²SCAN+rVV10", "program": "dft", "energy_above_hull_meV_per_atom": 42, "magnetic_order": "none"}, "notes_on_the_results": {"notes": ["For the interpolation, each force constant, apart from the dipoles' part, which is summed by Ewald's method, is shared among its pair's periodic images, with weights that fall as the seventh power of their distance, and the shares are then adjusted to meet Born and Huang's conditions of rotational invariance and zero stress. That leaves the modes at the superlattice's own wavevectors as they were calculated.", "The zone's boundary is listed only where a wave doubles the cell. The softest mode there has 53% of its kinetic energy on Bi and 40% on Se, and moves the atoms mostly perpendicular to c. Bi moves furthest.", "The spectrum has no gap wider than 6 cm⁻¹.", "The displacements are rough, since they rest on long waves that slide layers, chains or molecules past one another.", "The dispersion's lines are in the reciprocal axes of the conventional cell, and run from Γ up to the wave that doubles the primitive cell. A point with * is interpolated, which is least sure for the lowest branches, and can make a real mode imaginary, or an imaginary one real. At ζ = 0 the longitudinal modes have their shift for that direction. On a superlattice under 10 Å across, a low mode with * can be off by half or more, as one was in our test of HfVGe."]}, "run_times": {"this_property": ["r²SCAN+rVV10 single point, 11 runs (5 atoms, 256 k-points): 22 to 45 s each on 4 vCPUs, summing to 6.9 min.", "r²SCAN+rVV10 single point, 25 runs (10 atoms, 128 k-points): 13 to 30 s each on 16 vCPUs (AMD EPYC), summing to 7.0 min.", "r²SCAN DFPT permittivity and Born charges with their ground state (5 atoms, 242 k-points, further k-points of its own for the field's response): 29 s on 16 vCPUs (AMD EPYC).", "phonopy, phonon spectrum and thermal properties from given force constants (5 atoms): 2 s on 4 vCPUs (AMD EPYC).", "phonopy, phonon spectrum and thermal properties from given force constants (5 atoms): 3 s on 1 vCPU (Intel Xeon).", "phonopy, phonon density of states from given force constants (5 atoms): 1 s on 1 vCPU (Intel Xeon).", "phonopy, phonon dispersion from given force constants (5 atoms): 1 s on 1 vCPU (Intel Xeon).", "Together these used 2.4 vCPU-hours."]}}